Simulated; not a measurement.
{"formula": "Zn2AsPO7", "space_group": "Cm", "property": "effective masses", "method": {"name": "r²SCAN without spin–orbit coupling or phonons, as the bare bands' conductivity masses, averaged over each edge's carriers at 300 K", "program": "The DFT code and BoltzTraP2 26.3.1", "known_error": "In our tests against HSE06 with spin–orbit coupling, r²SCAN's mean masses were 8% off for the electrons of 12 semiconductors and 13% off for the holes of nine, which were mostly too light."}, "notes": ["A carrier's mass is the harmonic mean over directions.", "The distance to the next band is the least at one k-point, among the states within 0.1 eV of the edge.", "Coordinates of k are in the reciprocal axes of the conventional cell.", "The remaining notes are on the crystal's structure and ground state.", "The gap in r²SCAN is typically 20 to 30% too narrow, by our tests."], "values": {"electron_mass_mₑ": 0.4, "electron_masses_by_direction_mₑ": {"at 11° from [101]": 0.38, "along b": 0.41, "at 9° from [10−1]": 0.43}, "electron_density_of_states_mass_mₑ": 0.4, "effective_density_of_conduction_states_at_300_K_per_cm3": 6.3e+18, "conduction_bottom_at": "Γ", "distance_to_the_next_conduction_band_eV": 3.82, "hole_mass_mₑ": 1.6, "hole_masses_by_direction_mₑ": {"along b": 1.1, "at 17° from [101]": 1.2, "at 3° from [10−1]": 6.1}, "hole_density_of_states_mass_mₑ": 2.0, "effective_density_of_valence_states_at_300_K_per_cm3": 6.9e+19, "valence_top_at": "zone-boundary point k = (0, 0, 0.5)", "distance_to_the_next_valence_band_eV": 0.45}, "structure": {"cell": {"a": 6.682, "b": 8.31, "c": 4.726, "beta": 106.42}, "sites": [["Zn", "4b", 0, 0.1927, 0], ["As", "2a", 0.258, 0, 0.6182], ["P", "2a", 0.6954, 0, 0.4389], ["O", "2a", 0.0975, 0, 0.2756], ["O", "2a", 0.5096, 0, 0.5876], ["O", "2a", 0.8853, 0, 0.7164], ["O", "4b", 0.1893, 0.3481, 0.2607], ["O", "4b", 0.2527, 0.1678, 0.8145]], "relaxed_in": "r²SCAN", "starting_structure": "a calculated one from the Open Quantum Materials Database"}, "ground_state": {"method": "r²SCAN", "program": "dft", "energy_above_hull_meV_per_atom": 13, "magnetic_order": "none"}, "run_times": {"this_property": ["r²SCAN single point with band energies (11 atoms, 80 k-points, bands at 144 k-points): 26 s on 4 vCPUs (AMD EPYC).", "r²SCAN single point with band energies, 4 runs (11 atoms, 80 k-points): from 10 s (bands at 259 k-points) to 14 s (bands at 289 k-points) on 16 vCPUs (AMD EPYC), summing to 49 s.", "BoltzTraP2, band interpolation and Boltzmann transport (11 atoms, 2 bands, 652 irreducible k-points): 11 s on 4 vCPUs (AMD EPYC).", "Together these used 16 vCPU-minutes."]}}